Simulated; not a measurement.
{"formula": "ZnIn2SnAs4", "space_group": "I-42m", "property": "lattice thermal conductivity", "of": {"temperature_K": 600}, "method": {"name": "the phonons' Boltzmann equation with three-phonon, four-phonon and isotope scattering, and wave-like tunnelling between branches, on forces from r²SCAN+rVV10", "program": "The DFT code, phono3py 4.13 and FourPhonon 1.3, with our own scripts for the force constants", "known_error": "In our test of r²SCAN near 300 K on 44 crystals that are bonded in three dimensions, it lay typically 13% above single crystals' measured values and 50% above polycrystals', and one in ten was off by a factor of 2."}, "notes": ["The crystal is taken as perfectly ordered, and any mixing of its elements on one kind of site, as in a solid solution, would usually lower the conductivity, and greatly if their masses differ widely.", "The conductivity is a mean over directions, for the perfect lattice as it is at 0 K, whether or not that survives to this temperature.", "The force constants were fitted to the forces in 140 randomly displaced supercells, without the long-range forces of Born charges, for which the crystal's gap in r²SCAN+rVV10 is too narrow.", "The strongest bonds set the cubic forces' share, which says little of a loosely held atom.", "The carriers' medians are weighted by the heat that each mode carries, and that of the free path needn't be the product of the other two. These medians follow whichever modes still carry the heat, so more scattering can raise them.", "Branches are counted from the lowest at each wavevector.", "The phonons' mesh has 1,210 wavevectors, and a listed mode's share of the heat is that of all its equivalent wavevectors together. The modes nearest Γ also stand for the longer waves that the mesh misses, so their shares, and those of the lowest frequencies, depend on the mesh. The four-phonon rates are sampled at random, so the lifetime and share of a mode that is scattered mostly that way can be far off.", "Tunnelling between branches is in the conductivity, and is left out of the shares of the heat and of the medians.", "The grains' walls are taken to scatter every phonon. The values by axis within one grain have the bulk crystal's tunnelling.", "Wavevectors q are in the reciprocal axes of the conventional cell.", "The values leave out spin–orbit coupling.", "The remaining notes are on the crystal's structure and ground state.", "The ground state's two gaps alone don't show whether spin–orbit coupling has inverted the bands.", "With spin–orbit coupling a gap in r²SCAN+rVV10 is usually too narrow, unless the bands are inverted, so it needn't be nearer the real one than the gap without."], "caution": "The crystal's structure or ground state is in some doubt; see the notes after the results.", "values": {"conductivity_W_per_m_K": 7.3, "conductivity_by_axis_W_per_m_K": {"a": 7.2, "b": 7.2, "c": 7.4}, "isotopically_pure_conductivity_W_per_m_K": 7.3, "conductivity_in_100_nm_grains_W_per_m_K": 3.5, "conductivity_by_axis_within_one_100_nm_grain_W_per_m_K": {"a": 3.5, "b": 3.5, "c": 3.4}, "frequency_below_which_heat_is_carried_in_100_nm_grains_cm-1": {"50%": 47, "90%": 113}, "percent_of_heat_by_the_lowest_three_branches_in_100_nm_grains": 63, "lattice_thermal_diffusivity_mm2_per_s": 4.7, "isochoric_heat_capacity_MJ_per_m3_K": 1.54, "heat_carriers": {"median_free_path_nm": 130, "median_speed_km_per_s": 2.3, "median_lifetime_ps": 58, "percent_of_heat_capacity_that_carries_half_the_heat": 0.82}, "frequency_below_which_heat_is_carried_cm-1": {"50%": 35, "90%": 86}, "percent_of_heat_by_frequency_cm-1": {"0 to 20": 14, "20 to 40": 43, "40 to 60": 27, "60 to 80": 5, "80 to 100": 4, "100 to 120": 3, "over 120": 4}, "percent_of_heat_by_branch": {"1": 29, "2": 28, "3": 24, "4": 2, "5": 1, "6": 2, "7 to 24": 14}, "modes_that_carry_the_most_heat": [{"branch": 3, "at": "q = (1/11, 0, 0)", "equivalent_wavevectors": 4, "frequency_cm-1": 20, "speed_km_per_s": 4.0, "lifetime_ps": 200, "percent_of_heat": 4.9}, {"branch": 3, "at": "q = (1/11, 0, 1/5)", "equivalent_wavevectors": 8, "frequency_cm-1": 33, "speed_km_per_s": 4.2, "lifetime_ps": 81, "percent_of_heat": 4.2}, {"branch": 3, "at": "q = (1/11, 1/11, 1/5)", "equivalent_wavevectors": 8, "frequency_cm-1": 42, "speed_km_per_s": 4.4, "lifetime_ps": 56, "percent_of_heat": 2.9}, {"branch": 3, "at": "q = (0, 0, 1/5)", "equivalent_wavevectors": 2, "frequency_cm-1": 22, "speed_km_per_s": 4.0, "lifetime_ps": 190, "percent_of_heat": 2.7}, {"branch": 2, "at": "q = (1/11, 0, 1/5)", "equivalent_wavevectors": 8, "frequency_cm-1": 20, "speed_km_per_s": 2.6, "lifetime_ps": 140, "percent_of_heat": 2.6}, {"branch": 2, "at": "q = (1/11, 0, 0)", "equivalent_wavevectors": 4, "frequency_cm-1": 14, "speed_km_per_s": 2.6, "lifetime_ps": 220, "percent_of_heat": 2.3}, {"branch": 1, "at": "q = (1/11, 0, 0)", "equivalent_wavevectors": 4, "frequency_cm-1": 13, "speed_km_per_s": 2.6, "lifetime_ps": 210, "percent_of_heat": 2.3}, {"branch": 3, "at": "q = (1/11, 1/11, 0)", "equivalent_wavevectors": 4, "frequency_cm-1": 32, "speed_km_per_s": 4.2, "lifetime_ps": 82, "percent_of_heat": 2.0}], "heat_capacity_weighted_anharmonic_linewidth_percent_of_frequency": 2.8, "cubic_forces_at_classical_thermal_displacements_percent_of_harmonic": 25, "four_phonon_percent_of_heat_carrying_phonons_scattering": 25, "tunnelling_percent_of_conductivity": 2}, "structure": {"cell": {"a": 5.955, "c": 11.964}, "sites": [["Zn", "2a", 0, 0, 0], ["In", "4d", 0, 0.5, 0.25], ["Sn", "2b", 0, 0, 0.5], ["As", "8i", 0.2389, 0.2389, 0.1193]], "relaxed_in": "r²SCAN+rVV10", "starting_structure": "a calculated one from the Materials Project"}, "ground_state": {"method": "r²SCAN+rVV10", "program": "dft", "energy_above_hull_meV_per_atom": 6, "magnetic_order": "none"}, "notes_on_the_results": {"notes": ["The conductivity would be 38% higher without four-phonon scattering, and 1% lower in the relaxation-time approximation.", "Our own correction for the longest sound waves, which phono3py's mesh samples poorly, gives 13% of the conductivity.", "Tunnelling isn't calculated again for the mean values without four-phonon scattering, with one isotope of each element and in grains, but is held at 0.17 W/(m K).", "By the fitted force constants, the lowest optical mode at Γ is 56 cm⁻¹, moving the atoms mostly perpendicular to c, with 34% of its kinetic energy on As, 34% on In, 16% on Zn and 16% on Sn; and the lowest mode of the waves that double the cell, at q = (1/2, 1/2, 0), is 42 cm⁻¹, moving the atoms mostly perpendicular to c, with 65% of its kinetic energy on In and 35% on As.", "A separate calculation of its harmonic spectrum, by frozen waves, found no imaginary mode at its own wavevectors.", "The remaining notes are on the crystal's structure and ground state.", "In r²SCAN+rVV10, a gap as narrow as this crystal's is often half the real one, or less."]}, "run_times": {"this_property": ["Drawing of randomly displaced supercells: 1 s on 4 vCPUs (AMD EPYC).", "r²SCAN+rVV10 single point, 144 runs: from 14 s (32 atoms, 16 k-points) to 88 s (32 atoms, 36 k-points) on 16 vCPUs, summing to 62 min.", "phono3py and FourPhonon, phonon Boltzmann transport with three-phonon scattering and randomly sampled four-phonon processes, after a fit of force constants to given forces (8 atoms, 1,210 three-phonon q-points): 2.2 min on 16 vCPUs (AMD EPYC).", "Together these used 17 vCPU-hours."]}}